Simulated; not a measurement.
{"formula": "NbWMo6", "space_group": "P4/mmm", "property": "orbital make-up of the electronic states", "method": {"name": "r²SCAN, with Löwdin's projections of the states", "program": "our DFT code", "known_error": "In our tests on 61 crystals, our DFT code and VASP agreed within 0.05 eV on a centre and 1 point on a share nine times in ten, but another choice of orbitals often changes a share by 10 to 60% of itself, and typically moves a centre by 0.1 eV, or by 0.3 for an early metal's d and 0.7 for a metal's p."}, "notes": ["Our DFT code projects the states on free atoms' orbitals, made orthogonal by Löwdin's method, and our own script averages over energy, so counts and shares are approximate.", "A shell's centre is the mean energy of the middle 80% of its filled states, over all its element's atoms, and its marks are the means around their 10% and 90% points. Its count includes its share of the bonds, so a formally empty shell has one too.", "Energies are from the Fermi level, and states are counted down to −17 eV. A shell may have gaps between its marks, so its centre is a mean and needn't be a level. Weight in a distant band can pull a mark far out, and the centre too.", "Densities of states are of both spins, and are converged to about 5%, except beside narrow peaks and in dips. Those at the Fermi level are averaged over about 0.1 eV, so beside a steep edge they take in its tail.", "The rest of the states lies in shells that aren't named, such as most elements' outer s, or in no orbital, as between the atoms. Most metals' empty p shells aren't projected on, so their neighbours' counts and shares take in part of that weight.", "These states are calculated without spin–orbit coupling, which would split W 5d."], "structure": {"cell": {"a": 4.482, "c": 6.341}, "sites": [["Nb", "1a", 0, 0, 0], ["W", "1d", 0.5, 0.5, 0.5], ["Mo", "1b", 0, 0, 0.5], ["Mo", "1c", 0.5, 0.5, 0], ["Mo", "4i", 0, 0.5, 0.2522]], "relaxed_in": "r²SCAN", "starting_structure": "a calculated one from the Open Quantum Materials Database"}, "values": {"filled_shells": {"Nb 4d": {"electrons_per_atom": 4.1, "centre_eV": -2.6, "lower_mark_eV": -4.5, "upper_mark_eV": -1.0}, "W 5d": {"electrons_per_atom": 4.8, "centre_eV": -2.93, "lower_mark_eV": -4.7, "upper_mark_eV": -1.2}, "Mo 4d": {"electrons_per_atom": 5.2, "centre_eV": -2.77, "lower_mark_eV": -4.6, "upper_mark_eV": -1.0}}, "states_at_the_fermi_level_per_eV_per_atom": 0.41, "mean_states_per_eV_per_atom_in_ranges_from_the_fermi_level": {"−1.5 to 0 eV": 0.76, "−0.3 to 0 eV": 0.47, "0 to 0.3 eV": 0.48, "0 to 1.5 eV": 0.79}, "shares_at_the_fermi_level_percent": {"Mo 4d": 69, "Nb 4d": 9, "W 5d": 8, "the rest": 14}, "states_at_the_fermi_level_per_eV_per_atom_of_its_element": {"Nb 4d": 0.29, "W 5d": 0.26, "Mo 4d": 0.38}}, "ground_state": {"method": "r²SCAN", "program": "our DFT code", "energy_above_hull_meV_per_atom": 5, "magnetic_order": "none"}, "notes_on_the_results": {"notes": ["Within 1.5 eV of the Fermi level the density of states, per eV and atom and averaged over about 0.1 eV, is highest (1.67) at the lower end of that range. Within 1.5 eV of the Fermi level it is lowest (0.41) at the Fermi level."]}, "run_times": {"this_property": ["Our DFT code, r²SCAN single point with density of states (8 atoms, 384 k-points, 2,475-point k-mesh for the density of states): 10 s on 16 vCPUs (AMD EPYC)."]}}